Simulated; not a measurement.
{"formula": "LaRu2AlC", "space_group": "Cmcm", "property": "optical response and colour of a metal", "method": {"name": "r²SCAN", "program": "dft", "known_error": "In our tests on 21 metals, its reflectance near 633 nm missed the measured one by 4 percentage points in the median, but by 19 to 28 in copper, TiN and AuAl₂, and in an earlier test by 38 in VN."}, "notes": ["The spectrum is that of independent particles, without local fields or spin–orbit coupling. The free electrons' damping isn't calculated, but taken as 0.1 eV. The transitions between bands are smeared by 0.1 eV, and their lifetimes, which would smooth peaks and dips, are left out.", "A reflectance is a flat surface's at normal incidence, and the colour is that of its mirror reflection in daylight. They and ε are means over polarisations. The film is free-standing and has that mean ε, and the sunlight is AM1.5G. The sphere is far smaller than the wavelength, and a value for a range is a mean over photon energy.", "r²SCAN misplaces the f levels of La, so the transitions from or to them are unreliable.", "The lowest plasmon is taken as the first energy at which ε₁ rises through zero with an ε₂ under 2, or under 5 if that zero is sharp. The strongest peak of energy loss can lie far higher. Over 8 eV ε₁ often grazes zero, so the plasmon can be many eV wide, and another zero could have counted. Its energy hasn't been tested against measurement."], "structure": {"cell": {"a": 4.144, "b": 11.217, "c": 7.218}, "sites": [["La", "4c", 0, 0.4461, 0.25], ["Ru", "8f", 0, 0.1621, 0.0592], ["Al", "4c", 0, 0.7246, 0.25], ["C", "4a", 0, 0, 0]], "relaxed_in": "r²SCAN", "starting_structure": "a calculated one from the Alexandria database"}, "values": {"unscreened_plasma_energy_of_free_electrons_eV": 3.56, "least_unscreened_plasma_energy_over_polarisations_eV": 2.5, "polarisation_of_plasmon_and_onset": "along c", "lowest_plasmon_eV": 15.09, "interband_onset_eV": null, "reflectance_percent": {"450 nm": 50, "550 nm": 51, "633 nm": 53, "650 nm": 53}, "permittivity_at_633_nm": {"ε1": -0.88, "ε2": 21}, "interband_ε2": {"0.5 eV": 46, "0.75 eV": 31, "1 eV": 35, "1.25 eV": 32, "1.5 eV": 25, "2 eV": 20, "3 eV": 15, "5 eV": 8.6}, "plasmonic_quality_−ε1/ε2_at_633_nm": 0.04, "colour_CIELAB": {"L*": 77, "a*": 2, "b*": 2, "C*": 2}, "sunlight_absorbed_by_an_opaque_piece_percent": 43, "daylight_through_a_10_nm_film_percent": 26, "width_of_hyperbolic_range_eV": 0.0, "absorption_of_a_small_sphere_in_water_um2_per_um3": {"400 to 700 nm": 16, "700 to 1350 nm": 5.8}, "mean_interband_ε2_from_800_to_2500_nm": 33}, "ground_state": {"method": "r²SCAN", "program": "dft", "energy_above_hull_meV_per_atom": 39, "magnetic_order": "none"}, "notes_on_the_results": {"notes": ["The free electrons' plasma energy is 3.56 eV (3.6 along a, 2.5 along b and 4.3 along c). The plasmon is given for light polarised along c, where the crystal conducts best. That polarisation's ε₁ first rises through zero at 1.96 eV, but with an ε₂ of 11 that is too damped to count as a plasmon. The lowest zero that is sharp, or has little loss, is the plasmon at 15.09 eV.", "Up to 8 eV, the mean ε₂ of the transitions between bands has a local peak of 8.8 at 5.1 eV. For light polarised along c, the ε₂ of the transitions between bands is already over 1 at 0.3 eV, the lowest energy that is looked at, so no onset is given. A clear window, in which it stays under 1 just above the plasmon, is looked for only where the plasmon lies under 5 eV.", "At 633 nm, by axis, ε is 2.8 + 19i along a, −5.4 + 31i along b and −0.04 + 11i along c. Depending on the polarisation, it reflects 51% along a, 64% along b and 44% along c, a contrast of 19 points by the unrounded values.", "The absorption of a small sphere of it in water has no strong, clear peak between 0.5 and 5 eV, but rises to 47 μm² per μm³ by 5 eV. The sphere's plasmon needs ε₁ near −3.5 and a small ε₂.", "From 0.44 eV to 3.06 eV, ε₁ is negative for one polarisation and positive for another, and that is the widest of several such stretches. But to count as hyperbolic it has to be larger in size than ε₂ in both, and no such range is 0.05 eV wide. Within that stretch it comes nearest at 0.80 eV, where ε is −6.7 + 27i along a, 32 + 44i along b and −30 + 28i along c."]}, "run_times": {"this_property": ["r²SCAN single point with independent-particle optics (10 atoms, 384 k-points, 147 bands, k·p interpolation between the k-points): 2.5 min on 4 vCPUs (AMD EPYC)."]}}